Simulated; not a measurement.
{"what": "Decomposition of MoOBr2 in the gas", "formula": "MoOBr2", "about": "The first step by which one uncharged molecule falls into two, in the gas, which competes with atomic layer deposition. Routes of several steps, chains of radicals, reactions between molecules and those on surfaces weren't searched, and any of them can be far faster. The molecule is a precursor, a co-reactant or a possible by-product of a cycle that deposits a conductor, and may never have been made. Formulas show which atoms are joined, and no multiple bonds.", "method": {"program": "The DFT code, in Gaussian basis sets, with all electrons and scalar relativity (X2C), but for the values that are marked as in plane waves.", "search": "The learned potential OrbMol-v2 searched each species' shapes, conformers and spins. It also ranked the breaking of every bond outside a ring, and the usual eliminations, in which an atom or group moves through a ring of up to six to another that then leaves. It sought the saddles of up to six with low products. DFT followed the loss of each ligand from a metal, and what the potential found likeliest of the rest. Retro-ene steps, those that break two bonds of a ring, and most within one alkyl group weren't searched.", "structures": "The lowest few forms of each low spin, and the saddles, were relaxed in PBE0-D3(BJ), which also gave the harmonic vibrations. That used x2c-TZVPPall on C and H, and the energies' basis on other atoms.", "energies": "Single points on those structures, each with a search for lower electronic states, in x2c-TZVPPall (quadruple zeta from K on) with added diffuse functions, and with no counterpoise correction. Open shells are unrestricted, and so is a singlet where that lowers it. Each species has the spin that is lowest in ωB97M-V, which is the main method, and a saddle has the molecule's. ωB97M(2) is a double hybrid, which can fail badly for a partly filled d shell.", "CCSD(T)": "On restricted Hartree–Fock orbitals, in x2c-TZVPPall, plus MP2's change on going to x2c-QZVPPall with added diffuse functions. Hf to Hg instead have cc-pwCVTZ-PP and cc-pwCVQZ-PP, with core potentials. The valence is correlated, with any shells just under it. It isn't extrapolated to a complete basis.", "plane_waves": "Four functionals that are used on metals' surfaces are shown for comparison, and enter no rate. They are PAW single points on the same structures and spins, with 10 Å or more between periodic images, and cutoffs centred on 510 or 570 eV. RPBE has no dispersion, and optB88-vdW is close kin to rev-vdW-DF2, so their agreement shows little.", "thermal_terms": "An ideal gas of rigid rotors with unscaled harmonic vibrations, in one conformer. The entropy of modes under about 100 cm⁻¹ is damped by Grimme's formula. All the methods share these terms, and the spin–orbit shift.", "charges_and_bond_orders": "Intrinsic charges come from the DFT code's own form of intrinsic atomic orbitals, and bond orders are Wiberg–Mayer indices in similar orbitals.", "rates": "A channel with a saddle has transition-state theory's rate, with no tunnelling. One without is a rough ceiling, as no path was calculated: the equilibrium constant, times the rate at which its products would rejoin at every collision of hard spheres 5 Å across. That ceiling and kT/h cap every channel. A barrier to rejoining, a change of spin or the need to line up can make the real rate lower by powers of ten. Each is then slowed to 100 Pa of N2 by Lindemann and Hinshelwood's formula, with strong collisions and harmonic states. They're forward rates alone, and an error of 10 kJ/mol changes one 8-fold at 300 °C. The shared entropies' error can be tenfold too, and isn't in the spread."}, "check_against_measurements": "On 30 measured transition metals' bond enthalpies (nearly all to F, Cl or methyl, and none of them to Zr or Hf), ωB97M-V is off by a mean of 18 kJ/mol (4.8%), and passes the marks that were set beforehand. Those had too few cases like this molecule's fastest channel to check it. Against 5 measured rates of silanes' and aluminium alkyls' eliminations at high pressure, the rates were off by a mean factor of 18.1 in ωB97M-V, 19.8 in PBE0-D3(BJ) and 86.0 in r²SCAN-D4. As free-energy barriers, in ωB97M-V, 8 differences between them of over 0.2 eV (0.68 on average) were 29% off, and 100% had the right sign. So ωB97M-V missed our pass mark (tenfold, with differences under 50% off and 85% right in sign). No transition metal's rate was checked, nor the slowing at low pressure.", "searched": {"starts_of_the_molecule": 42, "channels_ranked_by_the_learned_potential": 3, "saddles_sought": 0, "saddles_that_it_found": 0}, "channels": [{"reaction": "MoOBr2 → MoOBr + Br", "how": "a ligand leaves the metal", "products_less_the_molecule": {"enthalpy_at_298_K_kJ_per_mol": {"ωB97M-V": 360.4, "PBE0-D3(BJ)": 368.3, "r²SCAN-D4": 375.1, "ωB97M(2)": 372.1, "CCSD(T)": 363.8}, "agreement": "They agree on its sign, and span 15 kJ/mol, or 4% of ωB97M-V's.", "the_same_in_plane_waves": {"rev-vdW-DF2": 381.8, "r²SCAN+rVV10": 377.6, "optB88-vdW": 378.1, "RPBE": 353.7}, "spin–orbit_shift_within_those_kJ_per_mol (self-consistent two-component PBE0's)": -15.4, "PBE0-D3(BJ)_entropy_at_298_K_and_1_bar_J_per_mol_K": 131}, "ceiling_on_the_forward_rate_at_300_°C": {"log10_per_s_in_100_Pa_of_N2": {"ωB97M-V": -19.4, "PBE0-D3(BJ)": -20.1, "r²SCAN-D4": -20.7, "ωB97M(2)": -20.4, "CCSD(T)": -19.7}, "in_ωB97M-V": {"at_high_pressure": {"log10_per_s": -16.2, "Arrhenius_energy_kJ_per_mol": 360, "log10_of_the_prefactor_per_s": 16.6}, "log10_of_the_share_of_10_Pa_of_this_reactant_that_this_step_alone_would_split_at_equilibrium": -10.9}}}, {"reaction": "MoOBr2 → MoBr2 + O", "how": "a ligand leaves the metal", "products_less_the_molecule": {"enthalpy_at_298_K_kJ_per_mol": {"ωB97M-V": 632.2, "PBE0-D3(BJ)": 624.4, "r²SCAN-D4": 657.0, "ωB97M(2)": 673.0, "CCSD(T)": 650.2}, "agreement": "They agree on its sign, and span 49 kJ/mol, or 8% of ωB97M-V's.", "the_same_in_plane_waves": {"rev-vdW-DF2": 722.2, "r²SCAN+rVV10": 660.7, "optB88-vdW": 709.9, "RPBE": 672.3}, "spin–orbit_shift_within_those_kJ_per_mol (self-consistent two-component PBE0's)": -0.9, "PBE0-D3(BJ)_entropy_at_298_K_and_1_bar_J_per_mol_K": 139}, "ceiling_on_the_forward_rate_at_300_°C": {"log10_per_s_in_100_Pa_of_N2": {"ωB97M-V": -42.8, "PBE0-D3(BJ)": -42.1, "r²SCAN-D4": -45.0, "ωB97M(2)": -46.4, "CCSD(T)": -44.4}, "in_ωB97M-V": {"at_high_pressure": {"log10_per_s": -40.3, "Arrhenius_energy_kJ_per_mol": 631, "log10_of_the_prefactor_per_s": 17.2}, "log10_of_the_share_of_10_Pa_of_this_reactant_that_this_step_alone_would_split_at_equilibrium": -23.1}}}], "these_channels_together": {"conditions": "10 Pa of the vapour in 100 Pa of N2. In ωB97M-V at 300 °C the fastest is MoOBr2 → MoOBr + Br, which has only a ceiling. It's for single molecules, with no oligomer counted.", "fastest_of_them_at_300_°C": "the same in every method", "log10_of_the_ceiling_on_the_forward_rate_per_s": {"100 °C": {"ωB97M-V": -36.3, "PBE0-D3(BJ)": -37.4, "r²SCAN-D4": -38.3, "ωB97M(2)": -37.9, "CCSD(T)": -36.8}, "200 °C": {"ωB97M-V": -26.0, "PBE0-D3(BJ)": -26.9, "r²SCAN-D4": -27.6, "ωB97M(2)": -27.3, "CCSD(T)": -26.4}, "300 °C": {"ωB97M-V": -19.4, "PBE0-D3(BJ)": -20.1, "r²SCAN-D4": -20.7, "ωB97M(2)": -20.4, "CCSD(T)": -19.7}, "400 °C": {"ωB97M-V": -14.8, "PBE0-D3(BJ)": -15.4, "r²SCAN-D4": -15.9, "ωB97M(2)": -15.7, "CCSD(T)": -15.1}}, "spread_across_methods_in_powers_of_ten": {"100 °C": 2.0, "200 °C": 1.6, "300 °C": 1.3, "400 °C": 1.1}, "°C_at_which_the_ceiling_on_the_forward_rate_reaches_0.01_per_s": {"ωB97M-V": "over 800", "PBE0-D3(BJ)": "over 800", "r²SCAN-D4": "over 800", "ωB97M(2)": "over 800", "CCSD(T)": "over 800"}, "°C_at_which_MoOBr2 → MoOBr + Br_alone_would_split_1%_of_10_Pa_of_its_reactant_at_equilibrium": {"ωB97M-V": "over 800", "PBE0-D3(BJ)": "over 800", "r²SCAN-D4": "over 800", "ωB97M(2)": "over 800", "CCSD(T)": "over 800"}}, "species": [{"species": "MoOBr2", "spin_in_ωB97M-V": "triplet", "spins_relaxed_in_DFT": ["singlet", "triplet"], "other_low_spins'_electronic_energies_over_it_kJ_per_mol": {"broken-symmetry singlet": {"ωB97M-V": 26.4, "PBE0-D3(BJ)": 27.1, "r²SCAN-D4": 16.8, "ωB97M(2)": 27.9}}, "in_PBE0-D3(BJ)": {"ligands": [{"ligand": "Br", "count": 2, "distances_Å": {"Mo–Br": [2.412]}, "summed_bond_order": 0.88, "intrinsic_charge_e": -0.38}, {"ligand": "O", "count": 1, "distances_Å": {"Mo–O": [1.64]}, "summed_bond_order": 2.09, "intrinsic_charge_e": -0.41}], "centre's_charge_e": {"intrinsic": 1.18, "Bader": 1.78}, "dipole_moment_D": 0.01, "highest_filled_level_eV": -7.34, "orbital_gap_eV": 3.87, "zero_point_energy_kJ_per_mol": 12.0, "entropy_at_298_K_J_per_mol_K": 357, "atoms_Å": "Mo 0.000 0.000 0.000; Br 0.474 1.149 2.067; Br -2.271 -0.151 -0.800; O 1.222 -0.678 -0.859"}}, {"species": "MoOBr", "spin_in_ωB97M-V": "quartet", "spins_relaxed_in_DFT": ["doublet", "quartet"], "other_low_spins'_electronic_energies_over_it_kJ_per_mol": {"broken-symmetry doublet": {"ωB97M-V": 35.7, "PBE0-D3(BJ)": 47.4, "r²SCAN-D4": 44.1, "ωB97M(2)": 46.2}}, "in_PBE0-D3(BJ)": {"ligands": [{"ligand": "Br", "count": 1, "distances_Å": {"Mo–Br": [2.425]}, "summed_bond_order": 0.82, "intrinsic_charge_e": -0.45}, {"ligand": "O", "count": 1, "distances_Å": {"Mo–O": [1.661]}, "summed_bond_order": 2.1, "intrinsic_charge_e": -0.49}], "centre's_charge_e": {"intrinsic": 0.93, "Bader": 1.38}, "atoms_Å": "Mo 0.000 0.000 0.000; Br 2.290 0.196 0.773; O -1.030 -1.258 -0.340"}}, {"species": "Br", "spin_in_ωB97M-V": "doublet"}, {"species": "MoBr2", "spin_in_ωB97M-V": "quintet", "spins_relaxed_in_DFT": ["singlet", "triplet", "quintet"], "in_PBE0-D3(BJ)": {"ligands": [{"ligand": "Br", "count": 2, "distances_Å": {"Mo–Br": [2.406]}, "summed_bond_order": 0.97, "intrinsic_charge_e": -0.38}], "centre's_charge_e": {"intrinsic": 0.76, "Bader": 1.05}, "atoms_Å": "Mo 0.000 0.000 0.000; Br 1.297 1.301 1.554; Br 0.131 -2.344 -0.526"}}, {"species": "O", "spin_in_ωB97M-V": "triplet", "other_low_spins'_electronic_energies_over_it_kJ_per_mol": {"broken-symmetry singlet": {"ωB97M-V": 85.8, "PBE0-D3(BJ)": 72.3, "r²SCAN-D4": 61.5, "ωB97M(2)": 87.5}}}], "relaxed_again_in_plane_waves": {"method": "From the same search, relaxed in rev-vdW-DF2 with the spin held, and with vibrations by finite differences. Its entropy is harmonic, at 1 bar, with softer modes raised to 50 cm⁻¹.", "species": [{"species": "MoOBr2", "in_rev-vdW-DF2": {"spin": "triplet", "entropy_at_298_K_J_per_mol_K": 364, "wavenumbers_cm⁻¹_(imaginary_as_negative)": "68 88 165 254 327 1008"}, "other_low_spins'_electronic_energies_over_it_kJ_per_mol": {"singlet": {"rev-vdW-DF2": 23.1, "r²SCAN+rVV10": 17.4, "optB88-vdW": 22.3, "RPBE": 26.9}}, "the_singlet_was_relaxed_as_a_closed_shell_and_its_energy_has_opposed_spins_in": ["rev-vdW-DF2", "r²SCAN+rVV10", "optB88-vdW", "RPBE"]}]}, "run_times": ["search over shapes, conformers and spins, with the learned potential OrbMol-v2, 3 runs (3 to 4 atoms): 11 to 27 s each on 4 vCPUs (Intel Xeon).", "rev-vdW-DF2 relaxations and vibrations in plane waves, in the DFT code (4 atoms): 1,698 s on 8 vCPUs (AMD EPYC).", "single points in four functionals in plane waves, in the DFT code, 8 runs (1 to 4 atoms): 57 to 469 s each on 8 vCPUs (AMD EPYC, Intel Xeon).", "PBE0-D3(BJ) relaxations and vibrations, in the DFT code, 5 runs (1 to 4 atoms): 6 to 2,681 s each on 4 vCPUs (AMD EPYC).", "single points in four functionals, with PBE0's charges and bond orders, in the DFT code, 8 runs (1 to 4 atoms): 4 to 245 s each on 4 vCPUs (AMD EPYC).", "survey of the ways to fall apart, with the learned potential OrbMol-v2 (4 atoms): 25 s on 4 vCPUs (AMD EPYC).", "PBE0 single points without and with spin–orbit coupling, in the DFT code, 5 runs (1 to 4 atoms): 3 to 53 s each on 4 vCPUs (AMD EPYC).", "CCSD(T) in a triple-zeta basis, and MP2 in a quadruple-zeta one, in the DFT code, 3 runs (3 to 4 atoms): 34 to 197 s each on 8 vCPUs (AMD EPYC).", "CCSD(T) in a triple-zeta basis, and MP2 in a quadruple-zeta one, in the DFT code, 2 runs (1 atoms): 3 to 4 s each on 4 vCPUs (AMD EPYC)."]}